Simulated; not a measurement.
{"formula": "LuSeAt", "space_group": "Pmmn", "property": "one free layer's structure and bands, and the energy to peel it off the crystal", "method": {"name": "r²SCAN+rVV10, with HSE06 for the gap that is marked so", "program": "dft", "known_error": "In our tests its exfoliation energies lay within the wide scatter of measurements for three crystals and 35% under the one measurement for a fourth, the gaps of 11 monolayers were on average a fifth narrower than tunnelling spectra give on a substrate (which itself narrows them), and the ionisation energies of three dichalcogenides were within 0.15 eV of the usual values on a substrate, so that with the narrow gaps their affinities came out 0.4 to 0.6 eV too large, while wide-gap BN's ionisation energy was 1.5 eV too small. Those tests were all without HSE06."}, "notes": ["The layer's other figures leave out spin–orbit coupling.", "The layer was relaxed with about 14 Å of vacuum between its images, keeping its symmetry, and wasn't tested for distortions or unstable vibrations. Its cell is converged to about 0.3% by its stress, with any steps made between relaxations in fixed cells.", "The space group and the ground state are the bulk crystal's, as are the sizes of the errors in the later notes, though their warnings about the method hold for the layer too.", "The remaining notes are on the crystal's structure and ground state.", "Nearly all the compounds of At from which the hull is built are copies of like elements' compounds, so a missing competing phase is likelier than usual.", "Spin–orbit coupling, left out unless a result names it, is strong in At. In our r²SCAN tests it raised four astatides' formation energies by 0.2 eV per At atom, lowered KAtF₄'s by as much, and narrowed the astatides' gaps by up to 0.9 eV.", "The gap in r²SCAN+rVV10 is typically 20 to 30% too narrow, by our tests.", "With spin–orbit coupling a gap in r²SCAN+rVV10 is usually too narrow, so it needn't be nearer the real one than the gap without."], "caution": "Some of these results are doubtful; see the notes after them.", "values": {"exfoliation_energy_meV_per_Å2": 13.8, "exfoliation_energy_meV_per_atom": 53, "layer_band_gap_eV": 2.45, "layer_gap_is_direct": true, "layer_valence_top_at": "Γ", "layer_conduction_bottom_at": "Γ", "layer_band_gap_hse06_eV": 2.92, "layer_band_gap_with_spin_orbit_eV": 2.0, "layer_ionisation_energy_eV": 6.03, "layer_electron_affinity_eV": 3.58, "layer_magnetic_order": "none", "layer_thickness_between_outermost_nuclei_Å": 6.7, "layer_strain_when_freed_percent": {"least": -0.3, "greatest": -0.1}, "layer_spacing_in_the_crystal_Å": 9.13, "shortest_contact_between_layers_Å": 4.26}, "structure": {"free_layer": {"layer_group_in_its_standard_setting": "pmmn", "cell": {"a": 4.151, "b": 5.501, "gamma": 90.0}, "columns": ["element", "x", "y", "height_Å"], "atoms": [["Lu", 0.75, 0.75, -1.093], ["Lu", 0.25, 0.25, 1.093], ["Se", 0.75, 0.25, -0.784], ["Se", 0.25, 0.75, 0.784], ["At", 0.25, 0.75, -3.349], ["At", 0.75, 0.25, 3.349]], "relaxed_in": "r²SCAN+rVV10"}, "bulk_crystal": {"origin_choice": 2, "cell": {"a": 4.156, "b": 5.517, "c": 9.134}, "sites": [["Lu", "2a", 0.25, 0.25, 0.1174], ["Se", "2b", 0.25, 0.75, 0.088], ["At", "2b", 0.25, 0.75, 0.6362]], "relaxed_in": "r²SCAN+rVV10", "starting_structure": "a guess, made by putting other elements into another crystal's structure, with its cell estimated from like compounds, by learned potentials and a fit to DFT's volumes"}}, "ground_state": {"method": "r²SCAN+rVV10", "program": "dft", "energy_above_hull_meV_per_atom": 0, "magnetic_order": "none"}, "notes_on_the_results": {"notes": ["Where the edges lie is less sure than the gap, since other valleys may come close.", "In HSE06, by the DFT code, at the same positions and without spin–orbit coupling, the layer's gap is 2.92 eV, direct or nearly so. The crystal's gap in HSE06 is 2.70 eV.", "In the DFT code's r²SCAN+rVV10, the layer's gap is 2.00 eV with spin–orbit coupling and 2.45 eV without.", "The shortest contact between the crystal's layers is At–At, which may be partly a chemical bond, unlike those in the van der Waals crystals of our tests."]}, "run_times": {"this_property": ["r²SCAN+rVV10 single point, 6 runs (6 atoms): from 24 s (18 k-points, cell with vacuum) to 40 s (24 k-points, cell with vacuum) on 4 vCPUs (Intel Xeon), summing to 3.2 min.", "r²SCAN+rVV10 relaxation in a fixed cell, 4 runs (6 atoms, 24 k-points, cell with vacuum, 3 steps): 75 to 93 s each on 4 vCPUs (Intel Xeon), summing to 5.5 min.", "r²SCAN+rVV10 single point with band energies, 2 runs (6 atoms, bands at 56 k-points, cell with vacuum): 36 s (24 k-points) and 36 s (20 k-points) on 16 vCPUs (Intel Xeon).", "r²SCAN+rVV10 single point with band energies, 2 runs (6 atoms, bands at 8 k-points, cell with vacuum): 31 s (24 k-points) and 35 s (20 k-points) on 4 vCPUs (Intel Xeon).", "HSE06 single point with band energies (6 atoms, 24 k-points, bands at 1 k-point, cell with vacuum): 63 s on 32 vCPUs (Intel Xeon).", "HSE06 single point with band energies (6 atoms, 64 k-points, bands at 2 k-points): 19 s on 16 vCPUs (Intel Xeon).", "r²SCAN+rVV10+SOC single point with band energies, 2 runs (6 atoms, 18 k-points, cell with vacuum): 62 s (bands at 13 k-points) and 9.7 min (with a search for the band edges over many further k-points) on 16 vCPUs (Intel Xeon).", "Together these used 4.5 vCPU-hours."]}}